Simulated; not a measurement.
{"formula": "Mg2Ag7Sn2Bi", "space_group": "Cmmm", "property": "orbital make-up of the electronic states", "method": {"name": "r²SCAN, with Löwdin's projections of the states", "program": "our DFT code", "known_error": "In our tests on 61 crystals, our DFT code and VASP agreed within 0.05 eV on a centre and 1 point on a share nine times in ten, but another choice of orbitals often changes a share by 10 to 60% of itself, and typically moves a centre by 0.1 eV, or by 0.3 for an early metal's d and 0.7 for a metal's p."}, "notes": ["Our DFT code projects the states on free atoms' orbitals, made orthogonal by Löwdin's method, and our own script averages over energy, so counts and shares are approximate.", "A shell's centre is the mean energy of the middle 80% of its filled states, over all its element's atoms, and its marks are the means around their 10% and 90% points. Its count includes its share of the bonds, so a formally empty shell has one too.", "Energies are from the Fermi level, and states are counted down to −12 eV, or −17 for Sn 5s, Sn 5p, Bi 6s and Bi 6p. A shell may have gaps between its marks, so its centre is a mean and needn't be a level. Weight in a distant band can pull a mark far out, and the centre too.", "Densities of states are of both spins, and are converged to about 5%, except beside narrow peaks and in dips. Those at the Fermi level are averaged over about 0.1 eV, so beside a steep edge they take in its tail.", "The rest of the states lies in shells that aren't named, such as most elements' outer s, or in no orbital, as between the atoms. Most metals' empty p shells aren't projected on, so their neighbours' counts and shares take in part of that weight.", "These states are calculated without spin–orbit coupling, which would split Bi 6p and Sn 5p.", "The remaining notes are on the crystal's structure and ground state.", "r²SCAN puts grey tin, the reference for Sn, about 0.1 eV per atom too far below white tin, the metal (against the real difference in Mehl et al., arXiv:2010.07168). So a metal's formation energy can be about 0.1 eV too high for each Sn atom, as our fit to measured intermetallics also finds, with a wide scatter. That changes its energy above the hull only where elemental Sn is a competing phase."], "structure": {"cell": {"a": 5.963, "b": 6.285, "c": 13.208}, "sites": [["Mg", "4k", 0, 0, 0.317], ["Ag", "2a", 0, 0, 0], ["Ag", "4h", 0.2441, 0, 0.5], ["Ag", "8m", 0.25, 0.25, 0.1676], ["Sn", "4l", 0, 0.5, 0.3161], ["Bi", "2b", 0.5, 0, 0]], "relaxed_in": "r²SCAN", "starting_structure": "a calculated one from the Alexandria database"}, "values": {"filled_shells": {"Ag 4d": {"electrons_per_atom": 9.8, "centre_eV": -4.98, "lower_mark_eV": -5.9, "upper_mark_eV": -4.0}, "Sn 5s": {"electrons_per_atom": 1.7, "centre_eV": -7.44, "lower_mark_eV": -9.1, "upper_mark_eV": -2.3}, "Sn 5p": {"electrons_per_atom": 3.5, "centre_eV": -2.83, "lower_mark_eV": -5.9, "upper_mark_eV": -0.5}, "Bi 6s": {"electrons_per_atom": 1.9, "centre_eV": -11.1, "lower_mark_eV": -12.1, "upper_mark_eV": -3.9}, "Bi 6p": {"electrons_per_atom": 3.7, "centre_eV": -3.31, "lower_mark_eV": -6.2, "upper_mark_eV": -0.7}}, "states_at_the_fermi_level_per_eV_per_atom": 0.33, "mean_states_per_eV_per_atom_in_ranges_from_the_fermi_level": {"−1.5 to 0 eV": 0.35, "−0.3 to 0 eV": 0.33, "0 to 0.3 eV": 0.28, "0 to 1.5 eV": 0.27}, "shares_at_the_fermi_level_percent": {"Sn 5p": 41, "Bi 6p": 14, "Ag 4d": 8, "Sn 5s": 2, "Bi 6s": 1, "the rest": 34}, "states_at_the_fermi_level_per_eV_per_atom_of_its_element": {"Ag 4d": 0.047, "Sn 5s": 0.05, "Sn 5p": 0.81, "Bi 6s": 0.042, "Bi 6p": 0.55}}, "ground_state": {"method": "r²SCAN", "program": "our DFT code", "energy_above_hull_meV_per_atom": 111, "magnetic_order": "none"}, "notes_on_the_results": {"notes": ["Within 1.5 eV of the Fermi level the density of states, per eV and atom and averaged over about 0.1 eV, is highest (0.41) at −1.45 eV. Within 1.5 eV of the Fermi level it is lowest (0.23) at +1.15 eV."]}, "run_times": {"this_property": ["Our DFT code, r²SCAN single point with density of states (12 atoms, 192 k-points, 1,125-point k-mesh for the density of states): 31 s on 16 vCPUs (Intel Xeon)."]}}